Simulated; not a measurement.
{"formula": "TiIr4Al3", "space_group": "I4/mmm", "property": "optical response and colour of a metal", "method": {"name": "r²SCAN", "program": "dft", "known_error": "In our tests on 21 metals, its reflectance near 633 nm missed the measured one by 4 percentage points in the median, but by 19 to 28 in copper, TiN and AuAl₂, and in an earlier test by 38 in VN."}, "notes": ["The spectrum is that of independent particles, without local fields or spin–orbit coupling. The free electrons' damping isn't calculated, but taken as 0.1 eV. The transitions between bands are smeared by 0.1 eV, and their lifetimes, which would smooth peaks and dips, are left out.", "A reflectance is a flat surface's at normal incidence, and the colour is that of its mirror reflection in daylight. They and ε are means over polarisations. The film is free-standing and has that mean ε, and the sunlight is AM1.5G. The sphere is far smaller than the wavelength, and a value for a range is a mean over photon energy. The dip is the lowest clear local minimum from 390 to 750 nm, and its place is only rough.", "The lowest plasmon is taken as the first energy at which ε₁ rises through zero with an ε₂ under 2, or under 5 if that zero is sharp. The strongest peak of energy loss can lie far higher. Over 8 eV ε₁ often grazes zero, so the plasmon can be many eV wide, and another zero could have counted. Its energy hasn't been tested against measurement."], "structure": {"cell": {"a": 4.139, "c": 12.946}, "sites": [["Ti", "2a", 0, 0, 0], ["Ir", "8g", 0, 0.5, 0.1274], ["Al", "2b", 0, 0, 0.5], ["Al", "4e", 0, 0, 0.2508]], "relaxed_in": "r²SCAN", "starting_structure": "a calculated one from the Alexandria database"}, "values": {"unscreened_plasma_energy_of_free_electrons_eV": 4.92, "least_unscreened_plasma_energy_over_polarisations_eV": 2.96, "polarisation_of_plasmon_and_onset": "along c", "lowest_plasmon_eV": 21.27, "interband_onset_eV": null, "reflectance_percent": {"450 nm": 48, "550 nm": 49, "633 nm": 50, "650 nm": 50}, "permittivity_at_633_nm": {"ε1": 11, "ε2": 15}, "dip_in_reflectance": {"wavelength_nm": 480, "reflectance_percent": 46}, "interband_ε2": {"0.5 eV": 23, "0.75 eV": 7.4, "1 eV": 9.4, "1.25 eV": 13, "1.5 eV": 13, "2 eV": 15, "3 eV": 17, "5 eV": 11}, "colour_CIELAB": {"L*": 75, "a*": 1, "b*": 2, "C*": 2}, "sunlight_absorbed_by_an_opaque_piece_percent": 48, "daylight_through_a_10_nm_film_percent": 25, "width_of_hyperbolic_range_eV": 0.4, "absorption_of_a_small_sphere_in_water_um2_per_um3": {"400 to 700 nm": 11, "700 to 1350 nm": 4.5}, "mean_interband_ε2_from_800_to_2500_nm": 11}, "ground_state": {"method": "r²SCAN", "program": "dft", "energy_above_hull_meV_per_atom": 18, "magnetic_order": "none"}, "notes_on_the_results": {"notes": ["The free electrons' plasma energy is 4.92 eV (3.0 across c and 7.4 along c). The plasmon is given for light polarised along c, where the crystal conducts best. That polarisation's ε₁ first rises through zero at 2.31 eV, but with an ε₂ of 10 that is too damped to count as a plasmon. The lowest zero that is sharp, or has little loss, is the plasmon at 21.27 eV.", "Up to 8 eV, the mean ε₂ of the transitions between bands has a local peak of 19 at 2.7 eV. For light polarised along c, the ε₂ of the transitions between bands is already over 1 at 0.3 eV, the lowest energy that is looked at, so no onset is given. A clear window, in which it stays under 1 just above the plasmon, is looked for only where the plasmon lies under 5 eV.", "At 633 nm, by axis, ε is 19 + 15i across c and −5.5 + 16i along c. Depending on the polarisation, it reflects 46% across c and 58% along c, a contrast of 12 points.", "The absorption of a small sphere of it in water has no strong, clear peak between 0.5 and 5 eV, but rises to 47 μm² per μm³ by 5 eV. The sphere's plasmon needs ε₁ near −3.5 and a small ε₂.", "From 0.86 eV to 1.26 eV the crystal is hyperbolic: ε₁ is negative for one polarisation and positive for another, and in both larger in size than ε₂. The loss matters least at 0.97 eV, where ε is 15 + 11i across c and −39 + 12i along c. Its lower end is set by the positive ε₁, and just beyond it ε is 9.6 + 9.6i across c. Its upper end is set by the negative ε₁, and just beyond it ε is −14 + 14i along c."]}, "run_times": {"this_property": ["r²SCAN single point with independent-particle optics (8 atoms, 512 k-points, 60 empty bands, k·p interpolation between the k-points): 9.2 min on 4 vCPUs (AMD EPYC)."]}}